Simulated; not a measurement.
{"formula": "PbSO4", "space_group": "Pnma", "property": "dielectric response", "method": {"name": "r²SCAN perturbation theory, at 0 K", "program": "dft", "known_error": "In our tests of r²SCAN on salts of Pb or Bi, without spin–orbit coupling, no electronic permittivity under 10 was compared with a measurement."}, "notes": ["The indices and the reflectance, at normal incidence, hold well below the gap and above the vibrations, and the polarisability is by Clausius and Mossotti's relation. A single permittivity is a mean over directions, and the single index and the reflectance follow from the mean electronic permittivity. The principal indices are listed lowest first, and the birefringence is their spread.", "Tensors have x along a and y in the plane of a and b, and a Born tensor is that of the atom at its site's listed position, with a row for each direction of the field. An element's sites are numbered in the structure's order.", "The listed frequencies are harmonic, at Γ and transverse, with each degenerate set given once, and a negative one is imaginary. Stability away from Γ wasn't calculated.", "The remaining notes are on the crystal's structure and ground state.", "The gap in r²SCAN is typically 20 to 30% too narrow, by our tests.", "With spin–orbit coupling a gap in r²SCAN is usually too narrow, so it needn't be nearer the real one than the gap without."], "values": {"static_permittivity": null, "electronic_permittivity": 3.52, "ionic_permittivity": null, "refractive_index": 1.88, "principal_refractive_indices": [1.869, 1.872, 1.888], "birefringence": 0.019, "reflectance_below_the_gap": 0.093, "electronic_polarisability_Å3_per_formula_unit": 8.71, "static_permittivity_tensor": null, "electronic_permittivity_tensor": [[3.56, 0, 0], [0, 3.5, 0], [0, 0, 3.49]], "born_charges_e": [{"site": "Pb", "mean": 3.5, "tensor": [[3.78, 0, -0.25], [0, 3.2, 0], [-0.31, 0, 3.5]]}, {"site": "S", "mean": 3.85, "tensor": [[3.65, 0, 0.19], [0, 4.27, 0], [-0.17, 0, 3.63]]}, {"site": "O1", "mean": -1.79, "tensor": [[-1.64, 0, 0.75], [0, -1.41, 0], [0.69, 0, -2.31]]}, {"site": "O2", "mean": -1.68, "tensor": [[-2.44, 0, 0.83], [0, -1.15, 0], [0.8, 0, -1.46]]}, {"site": "O3", "mean": -1.94, "tensor": [[-1.67, 0.11, -0.06], [0.12, -2.46, 0.47], [0.06, 0.54, -1.68]]}], "infrared_active_frequencies_cm-1": [29, 44, 70, 77, 80, 115, 116, 138, 141, 196, 213, 431, 451, 457, 579, 586, 589, 616, 637, 970, 971, 1021, 1055, 1078, 1147, 1210], "permittivity_that_each_adds": null, "other_optical_frequencies_cm-1": [-21, 31, 35, 38, 46, 61, 68, 86, 98, 99, 111, 122, 131, 134, 138, 143, 147, 155, 156, 160, 179, 188, 429, 430, 432, 444, 444, 579, 595, 596, 596, 603, 612, 636, 973, 980, 1028, 1030, 1051, 1061, 1086, 1135, 1158], "highest_polar_longitudinal_frequency_cm-1": 1223}, "measured": ["Measured: highest zone-centre phonon 1157 cm⁻¹ (Raman).", "Measured: refractive index 1.88 (at 589 nm).", "Measured: refractive index 1.88 (anglesite, at 589 nm, single value).", "Measured: refractive index 1.9 (anglesite, at 589 nm).", "Measured: size of the birefringence 0.017 (anglesite, at 589 nm, gamma minus alpha).", "Measured: size of the birefringence 0.017 (anglesite, single crystal, at 589 nm, natural gem crystal)."], "structure": {"cell": {"a": 8.456, "b": 5.417, "c": 6.983}, "sites": [["Pb", "4c", 0.1914, 0.25, 0.1696], ["S", "4c", 0.065, 0.25, 0.6822], ["O", "4c", 0.1957, 0.25, 0.5408], ["O", "4c", 0.4087, 0.25, 0.9081], ["O", "8d", 0.0815, 0.0264, 0.806]], "relaxed_in": "r²SCAN", "starting_structure": "a measured one from the Crystallography Open Database"}, "ground_state": {"method": "r²SCAN", "program": "dft", "energy_above_hull_meV_per_atom": 0, "magnetic_order": "none"}, "notes_on_the_results": {"notes": ["The static permittivity is too unsure to count as a result. A vibration at Γ is imaginary, at 21i cm⁻¹, so in r²SCAN the crystal would distort, unless zero-point motion or heat holds it. The ions' response holds only at a minimum. Moving the atoms along the vibration at 21i cm⁻¹ would lower the space group to P2_1/c. As calculated, the static permittivity would be 36.9 along a, 96.3 along b and 26.9 along c, with a mean of 53.3.", "The lowest optical vibration's kinetic energy is 79% Pb and 21% O, and the highest one's 56% O and 44% S.", "By site, the lowest vibration's kinetic energy is 79% Pb and 10% O2.", "The structure's symmetry forbids piezoelectricity."]}, "run_times": {"this_property": ["r²SCAN DFPT Γ-point phonons, permittivity and Born charges with their ground state (24 atoms, 36 k-points, further k-points of its own for the field's response): 53 s on 16 vCPUs (Intel Xeon)."]}}